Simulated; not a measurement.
{"series": "dissociative adsorption, as the reaction changes (crystal: Si; face: (001)-2×1; cover of the other sites: none; top layers: with its top two layers of Ge; at whichever two nearby dimer atoms give the lowest path (bare Ge and bare Ge))", "what_changes": "the reaction", "about": "These values are gathered from the members' own records, and the series may have further members that aren't given here. A pair of members is compared in the methods that have both. The methods disagree on it if two put it in opposite orders, each by more than any stated margin, and it's otherwise too close to tell if one is within that margin. Signs are counted likewise. A percentage is null where the mean size is within the margin. Agreement between methods doesn't show that they're right.", "quantities": [{"quantity": "the barrier from the lowest earlier minimum on the surface to the saddle, in eV", "methods_and_checks": ["Plane-wave PAW DFT on slabs in the DFT code, with no zero-point terms. A learned potential proposed the structures, r²SCAN+rVV10 converged them, and any other method is a single point on those. This sort of step missed our check against measurements. Against 3 measured activation energies of hydrides' and HCl's sticking on Si(001) and Ge(001), with zero-point terms added and the lowest of our mechanisms for each, r²SCAN+rVV10 was off by 0.33 eV on average (98% of their mean size), and too low in each. On the same structures the error was 0.26 eV (77%) in HSE06-D3(BJ), 0.21 eV (62%) in rev-vdW-DF2, 0.19 eV (57%) in RPBE. An apparent activation energy of sticking is only a rough measure of the saddle's energy from the gas. RPBE has no dispersion term, so can put a state that dispersion binds, as it does a large adsorbed molecule, far too high. The methods' agreement is therefore also counted without it."], "members": [{"member": "Ge₂H₆(g) → GeH₃* + GeH₃*", "r²SCAN+rVV10": 0.64, "HSE06-D3(BJ)": 0.63, "rev-vdW-DF2": 0.67, "RPBE": 0.87}, {"member": "SiHCl₃(g) → SiHCl₂* + Cl*", "r²SCAN+rVV10": 0.41, "HSE06-D3(BJ)": 0.41, "rev-vdW-DF2": 0.45, "RPBE": 0.57}, {"member": "SiH₂Cl₂(g) → SiH₂Cl* + Cl*", "note": "A path with no barrier was found."}, {"member": "Si₂H₆(g) → SiH₃* + SiH₃*", "r²SCAN+rVV10": 0.9, "HSE06-D3(BJ)": 0.96, "rev-vdW-DF2": 1.01, "RPBE": 0.95}], "agreement": {"margin": 0.03, "all methods but RPBE": {"on_each_member's_sign": {"agree": 3, "disagree": 0}, "on_each_pair's_order": {"agree": 3, "disagree": 0}}, "all methods": {"on_each_member's_sign": {"agree": 3, "disagree": 0}, "on_each_pair's_order": {"agree": 3, "disagree": 0}}, "HSE06-D3(BJ) against r²SCAN+rVV10": {"on_each_member's_sign": {"agree": 3, "disagree": 0}, "on_each_pair's_order": {"agree": 3, "disagree": 0}, "mean_difference": 0.0167, "mean_absolute_difference_as_percent_of_the_mean_size": 3.6, "mean_absolute_difference_in_changes_between_members_as_percent_of_their_mean_size": 14.3}, "rev-vdW-DF2 against r²SCAN+rVV10": {"on_each_member's_sign": {"agree": 3, "disagree": 0}, "on_each_pair's_order": {"agree": 3, "disagree": 0}, "mean_difference": 0.06, "mean_absolute_difference_as_percent_of_the_mean_size": 9.2, "mean_absolute_difference_in_changes_between_members_as_percent_of_their_mean_size": 16.3}, "RPBE against r²SCAN+rVV10": {"on_each_member's_sign": {"agree": 3, "disagree": 0}, "on_each_pair's_order": {"agree": 3, "disagree": 0}, "mean_difference": 0.147, "mean_absolute_difference_as_percent_of_the_mean_size": 22.6, "mean_absolute_difference_in_changes_between_members_as_percent_of_their_mean_size": 36.7}}}, {"quantity": "the largest rise on the whole way from the reactants to the products, any desorption included, in eV", "methods_and_checks": ["Plane-wave PAW DFT on slabs in the DFT code, with no zero-point terms. A learned potential proposed the structures, r²SCAN+rVV10 converged them, and any other method is a single point on those. This sort of step missed our check against measurements. Against 3 measured activation energies of hydrides' and HCl's sticking on Si(001) and Ge(001), with zero-point terms added and the lowest of our mechanisms for each, r²SCAN+rVV10 was off by 0.33 eV on average (98% of their mean size), and too low in each. On the same structures the error was 0.26 eV (77%) in HSE06-D3(BJ), 0.21 eV (62%) in rev-vdW-DF2, 0.19 eV (57%) in RPBE. An apparent activation energy of sticking is only a rough measure of the saddle's energy from the gas. RPBE has no dispersion term, so can put a state that dispersion binds, as it does a large adsorbed molecule, far too high. The methods' agreement is therefore also counted without it."], "members": [{"member": "Ge₂H₆(g) → GeH₃* + GeH₃*", "r²SCAN+rVV10": 0.64, "HSE06-D3(BJ)": 0.63, "rev-vdW-DF2": 0.67, "RPBE": 1.05}, {"member": "SiHCl₃(g) → SiHCl₂* + Cl*", "r²SCAN+rVV10": 0.41, "HSE06-D3(BJ)": 0.41, "rev-vdW-DF2": 0.45, "RPBE": 0.75}, {"member": "SiH₂Cl₂(g) → SiH₂Cl* + Cl*", "note": "A path with no barrier was found. The rise from the adsorbed complex is unknown."}, {"member": "Si₂H₆(g) → SiH₃* + SiH₃*", "r²SCAN+rVV10": 0.9, "HSE06-D3(BJ)": 0.96, "rev-vdW-DF2": 1.01, "RPBE": 1.17}], "agreement": {"margin": 0.03, "all methods but RPBE": {"on_each_member's_sign": {"agree": 3, "disagree": 0}, "on_each_pair's_order": {"agree": 3, "disagree": 0}}, "all methods": {"on_each_member's_sign": {"agree": 3, "disagree": 0}, "on_each_pair's_order": {"agree": 3, "disagree": 0}}, "HSE06-D3(BJ) against r²SCAN+rVV10": {"on_each_member's_sign": {"agree": 3, "disagree": 0}, "on_each_pair's_order": {"agree": 3, "disagree": 0}, "mean_difference": 0.0167, "mean_absolute_difference_as_percent_of_the_mean_size": 3.6, "mean_absolute_difference_in_changes_between_members_as_percent_of_their_mean_size": 14.3}, "rev-vdW-DF2 against r²SCAN+rVV10": {"on_each_member's_sign": {"agree": 3, "disagree": 0}, "on_each_pair's_order": {"agree": 3, "disagree": 0}, "mean_difference": 0.06, "mean_absolute_difference_as_percent_of_the_mean_size": 9.2, "mean_absolute_difference_in_changes_between_members_as_percent_of_their_mean_size": 16.3}, "RPBE against r²SCAN+rVV10": {"on_each_member's_sign": {"agree": 3, "disagree": 0}, "on_each_pair's_order": {"agree": 3, "disagree": 0}, "mean_difference": 0.34, "mean_absolute_difference_as_percent_of_the_mean_size": 52.3, "mean_absolute_difference_in_changes_between_members_as_percent_of_their_mean_size": 28.6}}}, {"quantity": "the saddle's energy from the gas, in eV", "methods_and_checks": ["Plane-wave PAW DFT on slabs in the DFT code, with no zero-point terms. A learned potential proposed the structures, r²SCAN+rVV10 converged them, and any other method is a single point on those. This sort of step missed our check against measurements. Against 3 measured activation energies of hydrides' and HCl's sticking on Si(001) and Ge(001), with zero-point terms added and the lowest of our mechanisms for each, r²SCAN+rVV10 was off by 0.33 eV on average (98% of their mean size), and too low in each. On the same structures the error was 0.26 eV (77%) in HSE06-D3(BJ), 0.21 eV (62%) in rev-vdW-DF2, 0.19 eV (57%) in RPBE. An apparent activation energy of sticking is only a rough measure of the saddle's energy from the gas. RPBE has no dispersion term, so can put a state that dispersion binds, as it does a large adsorbed molecule, far too high. The methods' agreement is therefore also counted without it."], "members": [{"member": "Ge₂H₆(g) → GeH₃* + GeH₃*", "r²SCAN+rVV10": 0.02, "HSE06-D3(BJ)": -0.17, "rev-vdW-DF2": 0.15, "RPBE": 1.05}, {"member": "SiHCl₃(g) → SiHCl₂* + Cl*", "r²SCAN+rVV10": 0.0, "HSE06-D3(BJ)": -0.14, "rev-vdW-DF2": 0.08, "RPBE": 0.75}, {"member": "SiH₂Cl₂(g) → SiH₂Cl* + Cl*", "note": "A path with no barrier was found."}, {"member": "Si₂H₆(g) → SiH₃* + SiH₃*", "r²SCAN+rVV10": 0.35, "HSE06-D3(BJ)": 0.22, "rev-vdW-DF2": 0.54, "RPBE": 1.17}], "agreement": {"margin": 0.03, "all methods but RPBE": {"on_each_member's_sign": {"agree": 1, "disagree": 2}, "on_each_pair's_order": {"agree": 2, "disagree": 0, "too_close_to_tell": 1}}, "all methods": {"on_each_member's_sign": {"agree": 1, "disagree": 2}, "on_each_pair's_order": {"agree": 2, "disagree": 0, "too_close_to_tell": 1}}, "HSE06-D3(BJ) against r²SCAN+rVV10": {"on_each_member's_sign": {"agree": 1, "disagree": 0, "too_close_to_tell": 2}, "on_each_pair's_order": {"agree": 2, "disagree": 0, "too_close_to_tell": 1}, "mean_difference": -0.153, "mean_absolute_difference_as_percent_of_the_mean_size": 124.3, "mean_absolute_difference_in_changes_between_members_as_percent_of_their_mean_size": 17.1}, "rev-vdW-DF2 against r²SCAN+rVV10": {"on_each_member's_sign": {"agree": 1, "disagree": 0, "too_close_to_tell": 2}, "on_each_pair's_order": {"agree": 2, "disagree": 0, "too_close_to_tell": 1}, "mean_difference": 0.133, "mean_absolute_difference_as_percent_of_the_mean_size": 108.1, "mean_absolute_difference_in_changes_between_members_as_percent_of_their_mean_size": 31.4}, "RPBE against r²SCAN+rVV10": {"on_each_member's_sign": {"agree": 1, "disagree": 0, "too_close_to_tell": 2}, "on_each_pair's_order": {"agree": 2, "disagree": 0, "too_close_to_tell": 1}, "mean_difference": 0.867, "mean_absolute_difference_as_percent_of_the_mean_size": 702.7, "mean_absolute_difference_in_changes_between_members_as_percent_of_their_mean_size": 80.0}}}, {"quantity": "the adsorption energy, in eV", "methods_and_checks": ["Plane-wave PAW DFT on slabs in the DFT code, with no zero-point terms. A learned potential proposed the structures, r²SCAN+rVV10 converged them, and any other method is a single point on those. This sort of step missed our check against measurements. Against 3 measured activation energies of hydrides' and HCl's sticking on Si(001) and Ge(001), with zero-point terms added and the lowest of our mechanisms for each, r²SCAN+rVV10 was off by 0.33 eV on average (98% of their mean size), and too low in each. On the same structures the error was 0.26 eV (77%) in HSE06-D3(BJ), 0.21 eV (62%) in rev-vdW-DF2, 0.19 eV (57%) in RPBE. An apparent activation energy of sticking is only a rough measure of the saddle's energy from the gas. RPBE has no dispersion term, so can put a state that dispersion binds, as it does a large adsorbed molecule, far too high. The methods' agreement is therefore also counted without it."], "members": [{"member": "Ge₂H₆(g) → GeH₃* + GeH₃*", "r²SCAN+rVV10": -0.62, "HSE06-D3(BJ)": -0.8, "rev-vdW-DF2": -0.52, "RPBE": 0.18}, {"member": "SiHCl₃(g) → SiHCl₂* + Cl*", "r²SCAN+rVV10": -0.41, "HSE06-D3(BJ)": -0.56, "rev-vdW-DF2": -0.37, "RPBE": 0.18}, {"member": "SiH₂Cl₂(g) → SiH₂Cl* + Cl*", "r²SCAN+rVV10": -0.46, "HSE06-D3(BJ)": -0.62, "rev-vdW-DF2": -0.41, "RPBE": 0.19}, {"member": "Si₂H₆(g) → SiH₃* + SiH₃*", "r²SCAN+rVV10": -0.55, "HSE06-D3(BJ)": -0.74, "rev-vdW-DF2": -0.48, "RPBE": 0.22}], "agreement": {"margin": 0.03, "all methods but RPBE": {"on_each_member's_sign": {"agree": 4, "disagree": 0}, "on_each_pair's_order": {"agree": 6, "disagree": 0}}, "all methods": {"on_each_member's_sign": {"agree": 0, "disagree": 4}, "on_each_pair's_order": {"agree": 1, "disagree": 1, "too_close_to_tell": 4}}, "HSE06-D3(BJ) against r²SCAN+rVV10": {"on_each_member's_sign": {"agree": 4, "disagree": 0}, "on_each_pair's_order": {"agree": 6, "disagree": 0}, "mean_difference": -0.17, "mean_absolute_difference_as_percent_of_the_mean_size": 33.3, "mean_absolute_difference_in_changes_between_members_as_percent_of_their_mean_size": 19.4}, "rev-vdW-DF2 against r²SCAN+rVV10": {"on_each_member's_sign": {"agree": 4, "disagree": 0}, "on_each_pair's_order": {"agree": 6, "disagree": 0}, "mean_difference": 0.065, "mean_absolute_difference_as_percent_of_the_mean_size": 12.7, "mean_absolute_difference_in_changes_between_members_as_percent_of_their_mean_size": 27.8}, "RPBE against r²SCAN+rVV10": {"on_each_member's_sign": {"agree": 0, "disagree": 4}, "on_each_pair's_order": {"agree": 1, "disagree": 1, "too_close_to_tell": 4}, "mean_difference": 0.703, "mean_absolute_difference_as_percent_of_the_mean_size": 137.7, "mean_absolute_difference_in_changes_between_members_as_percent_of_their_mean_size": 104.2}}}, {"quantity": "the reaction energy, in eV", "methods_and_checks": ["Plane-wave PAW DFT on slabs in the DFT code, with no zero-point terms. A learned potential proposed the structures, r²SCAN+rVV10 converged them, and any other method is a single point on those. This sort of step missed our check against measurements. Against 3 measured activation energies of hydrides' and HCl's sticking on Si(001) and Ge(001), with zero-point terms added and the lowest of our mechanisms for each, r²SCAN+rVV10 was off by 0.33 eV on average (98% of their mean size), and too low in each. On the same structures the error was 0.26 eV (77%) in HSE06-D3(BJ), 0.21 eV (62%) in rev-vdW-DF2, 0.19 eV (57%) in RPBE. An apparent activation energy of sticking is only a rough measure of the saddle's energy from the gas. RPBE has no dispersion term, so can put a state that dispersion binds, as it does a large adsorbed molecule, far too high. The methods' agreement is therefore also counted without it."], "members": [{"member": "Ge₂H₆(g) → GeH₃* + GeH₃*", "r²SCAN+rVV10": -1.95, "HSE06-D3(BJ)": -2.15, "rev-vdW-DF2": -1.61, "RPBE": -0.99}, {"member": "SiHCl₃(g) → SiHCl₂* + Cl*", "r²SCAN+rVV10": -1.62, "HSE06-D3(BJ)": -1.86, "rev-vdW-DF2": -1.37, "RPBE": -0.59}, {"member": "SiH₂Cl₂(g) → SiH₂Cl* + Cl*", "r²SCAN+rVV10": -1.53, "HSE06-D3(BJ)": -1.71, "rev-vdW-DF2": -1.26, "RPBE": -0.62}, {"member": "Si₂H₆(g) → SiH₃* + SiH₃*", "r²SCAN+rVV10": -1.95, "HSE06-D3(BJ)": -2.12, "rev-vdW-DF2": -1.6, "RPBE": -0.98}], "agreement": {"margin": 0.03, "all methods but RPBE": {"on_each_member's_sign": {"agree": 4, "disagree": 0}, "on_each_pair's_order": {"agree": 5, "disagree": 0, "too_close_to_tell": 1}}, "all methods": {"on_each_member's_sign": {"agree": 4, "disagree": 0}, "on_each_pair's_order": {"agree": 4, "disagree": 0, "too_close_to_tell": 2}}, "HSE06-D3(BJ) against r²SCAN+rVV10": {"on_each_member's_sign": {"agree": 4, "disagree": 0}, "on_each_pair's_order": {"agree": 5, "disagree": 0, "too_close_to_tell": 1}, "mean_difference": -0.198, "mean_absolute_difference_as_percent_of_the_mean_size": 11.2, "mean_absolute_difference_in_changes_between_members_as_percent_of_their_mean_size": 14.5}, "rev-vdW-DF2 against r²SCAN+rVV10": {"on_each_member's_sign": {"agree": 4, "disagree": 0}, "on_each_pair's_order": {"agree": 5, "disagree": 0, "too_close_to_tell": 1}, "mean_difference": 0.302, "mean_absolute_difference_as_percent_of_the_mean_size": 17.2, "mean_absolute_difference_in_changes_between_members_as_percent_of_their_mean_size": 23.3}, "RPBE against r²SCAN+rVV10": {"on_each_member's_sign": {"agree": 4, "disagree": 0}, "on_each_pair's_order": {"agree": 4, "disagree": 0, "too_close_to_tell": 2}, "mean_difference": 0.968, "mean_absolute_difference_as_percent_of_the_mean_size": 54.9, "mean_absolute_difference_in_changes_between_members_as_percent_of_their_mean_size": 23.3}}}]}